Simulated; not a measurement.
{"formula": "Cs5Ce2F12", "space_group": "C2/m", "property": "plasma frequency and Fermi velocity", "method": {"name": "r²SCAN+U (U = 1 eV on Ce)", "program": "The DFT code and BoltzTraP2 26.3.1", "known_error": "In our tests on 28 metals, its plasma frequencies missed the measured ones by 13% in the median and were mostly too high, most of all in the magnets Fe and FeSn, at 1.7 and 2.6 times the measured."}, "notes": ["BoltzTraP2 interpolated the bands from 1098 irreducible k-points. The sums over the Fermi surface are at 300 K, without spin–orbit coupling. The plasma frequency is Drude's, unscreened. All electrons are taken to have one mean free path λ, which isn't calculated. Correlations that make electrons heavier are left out.", "These figures depend on the U, and this method can leave a real Mott insulator metallic.", "These are the figures of the magnetic order that is given, and can change much with that order.", "Where Ce's 4f states lie at the Fermi level, their correlation can make the real velocity and plasma frequency far lower.", "The remaining notes are on the crystal's structure and ground state.", "r²SCAN+U can choose the wrong magnetic order, or give one to a crystal that really has none."], "caution": "Some of these results are doubtful; see the notes after them.", "values": {"plasma_frequency_eV": 0.16, "rms_fermi_velocity_1e5_m_per_s": 0.17, "resistivity_times_mean_free_path_1e-16_ohm_m2": 345, "lowest_plasma_frequency_eV": 0.0, "highest_plasma_frequency_eV": 0.28, "resistivity_times_mean_free_path_along_best_axis_1e-16_ohm_m2": 115, "resistivity_times_mean_free_path_along_worst_axis_1e-16_ohm_m2": null, "spin_polarisation_of_current_percent": 100}, "structure": {"cell": {"a": 14.196, "b": 8.219, "c": 7.957, "beta": 115.92}, "sites": [["Cs", "2a", 0, 0, 0], ["Cs", "4i", 0.2446, 0, 0.4603], ["Cs", "4i", 0.3538, 0, 0.9758], ["Ce", "4h", 0, 0.2492, 0.5], ["F", "4i", 0.0195, 0, 0.3632], ["F", "4i", 0.4135, 0, 0.3632], ["F", "8j", 0.0578, 0.3015, 0.2758], ["F", "8j", 0.17, 0.2005, 0.6978]], "relaxed_in": "r²SCAN+U (U = 1 eV on Ce)", "starting_structure": "a calculated one from the Alexandria database"}, "ground_state": {"method": "r²SCAN+U", "program": "dft", "energy_above_hull_meV_per_atom": 11, "magnetic_order": "ferromagnetic", "kind_of_order_is_decided_in_this_method": false}, "notes_on_the_results": {"notes": ["The plasma frequency is 0.28 eV along b and 0.00 across that direction, with a root mean square of 0.16.", "The resistivity times λ is 115 × 10⁻¹⁶ Ω m² along b and over 100000 across that direction, with a harmonic mean of 345. A product of over 999 isn't given as a value, since it is only rough, and the k-mesh's noise can make it far too low.", "The mean plasma frequency is 0.16 eV for the majority spin and 0.00 eV for the minority spin, which add in squares. In these sums the two spins have 0.76 and 0.00 states per eV and atom. With one relaxation time, the current's spin polarisation is 100%, in favour of the majority spin.", "A plasma frequency under 0.2 eV may be mostly the k-mesh's noise.", "The remaining notes are on the crystal's structure and ground state.", "The crystal's relaxation moved far from the starting structure.", "The magnetic order is undecided, since the lowest states are too close to rank with confidence.", "The crystal comes out as a metal with its U, which suits insulators: a U favours moments, and an order of charges or orbitals that would open a gap can be missed."]}, "run_times": {"this_property": ["r²SCAN+U single point with band energies, 8 runs (19 atoms, 216 k-points, spin-polarised): from 96 s (bands at 56 k-points) to 4.7 min (bands at 320 k-points) on 16 vCPUs, summing to 27 min.", "BoltzTraP2, band interpolation and Boltzmann transport, 4 runs (19 atoms, 2 bands): from 2 s (56 irreducible k-points) to 5 s (1,098 irreducible k-points) on 4 vCPUs (AMD EPYC), summing to 11 s.", "Together these used 7.3 vCPU-hours."]}}